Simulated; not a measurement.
{"material": "amorphous SiO₂/largely crystalline HfO₂ with an oxide layer of 75% Al and 25% Sr", "family": "dipole layers between amorphous silica and largely crystalline hafnia", "design": {"dopant": "Al", "codopant": "Sr", "share": 25}, "added_cations_1e14_per_cm2": {"Al": 5.44, "Sr": 1.81}, "method": "Learned potentials made this structure. NEP89 quenched the two films, and PET-MAD relaxed them, and then, with every mass set to 25 u, melted the middle of the stack at 5000 K, held it at 3200 K for 4.5 ps, cooled it to 1400 K in 9 ps and then to 100 K, and relaxed it. r²SCAN at 500 eV (PAW, Γ point, dipole correction) then relaxed it for up to 12 steps, towards 0.12 eV/Å. Atoms tagged 0 stayed where the potentials put them, and those tagged 2 moved as one body. The undoped stacks' and crystalline oxides' values were calculated beforehand in the DFT code, with the same PAW files. A threshold shift is the vacuum step of a blank, which is the same stack with a layer of HfO₂, less this stack's.", "check_against_measurements": "This method missed its check: for six elements, differences between mean shifts were 0.32 V off, where 0.25 was allowed and predicting no change gives 0.44. That supports a large change's direction, and not its size. The other quantities are unchecked. Measured with Al alone, in other stacks: +40 mV for each 10¹⁴/cm² (Suarez-Segovia et al., IEEE Electron Device Letters), and +0.12 V for 0.56 nm of its oxide (Zheng et al., IEEE Transactions on Electron Devices, 2022). Measured with Sr alone, in other stacks: the most negative of five caps of unknown dose (Kirsch et al., Applied Physics Letters, 2008), whose shifts were 0.25 to 0.6 V in size (Sivasubramani et al., VLSI Symposium 2007).", "limits": "There is no silicon channel, gate metal or fixed charge, and the layer was put at the interface by hand. The potentials have no explicit long-range electrostatics. PET-MAD's energies favour large dipoles more than r²SCAN's do, so it probably exaggerates differences between layers. The slab's free faces can set its gap. The melt's height is fixed by an assumed volume for each oxide, which the added thickness mostly repeats.", "note": "This is one small glass. Its step scatters from glass to glass by 0.6 to 1.2 V, depending on the layer, so only the mean of many is a prediction. A state's shares are as the DFT code divides it among the atoms, and another division would give other shares.", "zero_of_the_shifts": "The blank only adds HfO₂ to HfO₂, which should shift nothing, yet its vacuum step lies 0.26 ± 0.05 V from that of the stack with no layer, for an unknown cause. So the zero of these shifts is unsure by about that much, and those from the blank were mostly more negative than the measured ones. This layer's mean shift is negative from the blank and positive from the stack with no layer, so the calculation doesn't show which way it moves a threshold.", "threshold_shift_of_all_cells_V": {"mean": -0.218, "standard_error": 0.081, "cells": 128, "mean_from_the_stack_with_no_layer": 0.046}, "r2SCAN": {"vacuum_step_hafnia_less_silica_eV": -1.895, "slab_gap_eV": 3.732, "highest_filled_state_shares": {"O": 0.94, "Si": 0.03, "Hf": 0.0, "Al": 0.0, "Sr": 0.02}, "lowest_empty_state_shares": {"O": 0.39, "Si": 0.0, "Hf": 0.61, "Al": 0.0, "Sr": 0.0}, "threshold_shift_V": 0.402, "largest_force_left_eV_per_angstrom": 0.407, "dopants": {"Al": {"effective_coordination_number": 3.98, "oxygen_bond_angstrom": 1.771, "share_of_its_oxygens_on_Si": 0.33, "share_of_its_oxygens_on_Hf": 0.67}, "Sr": {"effective_coordination_number": 4.37, "oxygen_bond_angstrom": 2.521, "share_of_its_oxygens_on_Si": 0.27, "share_of_its_oxygens_on_Hf": 0.64}}, "Si_O_Si_bridges": 40, "oxygens_on_one_Si": 16, "O_O_bonds": 0}, "HSE06_on_that_structure": {"vacuum_step_hafnia_less_silica_eV": -2.042, "slab_gap_eV": 4.798}, "structure_from_the_learned_potentials": {"cell_angstrom": [10.5, 10.5, 29.0], "elements": "O Si Si O O Si Si O O Si O O Si O O O O O Si O O O O O O O O O Si O O Si O O O Si Si O O O Si O O O Si O O Si O O Si Si Si O Si O O O O Si O O Si Si Si O Si Si O O O O Hf Hf O Hf Hf O O O Hf Hf O O O O O O O O O O Hf O O O Hf Hf Hf O O O O O O Hf O Hf O O O O O O O O O Hf Hf Hf O O O Hf O O O Hf O O Hf Hf Hf O O Hf O O Hf O O Hf O Hf O O Al O O Al O O Sr O Al O Al O O Al Sr Al O", "tags": "1000101111101001001100001010101011101111000010000101110001101010001001101211121122121222121222211212211122211212112222212111111212112122221111221111111111111111111", "positions_angstrom": [[2.68, 1.812, 10.398], [2.773, 7.508, 6.256], [5.548, 6.995, 7.06], [3.584, 1.217, 8.001], [4.038, 4.184, 10.269], [3.217, 6.475, 8.766], [0.022, 4.87, 10.74], [3.306, 3.127, 12.591], [4.916, 0.473, 10.21], [6.148, 10.068, 10.737], [8.405, 2.411, 9.441], [2.497, 7.604, 7.856], [9.789, 0.564, 18.637], [8.548, 8.969, 6.098], [0.393, 4.509, 6.835], [10.358, 0.057, 10.099], [6.854, 7.806, 7.572], [10.115, 5.268, 9.198], [3.473, 0.686, 9.53], [5.895, 8.478, 10.592], [9.142, 8.653, 8.668], [6.147, 5.694, 6.298], [2.276, 0.732, 5.869], [8.913, 0.657, 7.635], [1.377, 3.948, 10.88], [10.33, 0.14, 5.491], [0.446, 1.658, 18.895], [8.212, 4.478, 7.542], [0.769, 7.534, 16.161], [4.796, 1.503, 5.719], [9.248, 3.976, 11.284], [2.027, 4.667, 6.788], [3.002, 7.03, 10.277], [2.006, 7.875, 15.131], [5.473, 6.368, 15.403], [0.05, 9.358, 9.089], [5.578, 4.369, 9.773], [2.786, 9.713, 9.668], [6.393, 10.445, 12.314], [2.284, 8.917, 12.085], [6.69, 4.342, 6.999], [7.545, 0.778, 5.375], [4.416, 7.71, 6.104], [2.776, 3.269, 6.379], [7.043, 1.177, 13.183], [5.593, 3.934, 8.141], [2.401, 5.958, 5.82], [9.656, 5.201, 7.65], [9.346, 6.672, 7.039], [8.076, 1.94, 12.123], [8.824, 0.057, 6.103], [2.888, 3.313, 11.065], [2.282, 8.462, 10.561], [0.684, 8.183, 10.12], [1.202, 10.078, 6.196], [2.55, 5.073, 8.276], [4.798, 6.534, 8.42], [0.171, 6.144, 11.68], [6.297, 5.781, 10.096], [6.364, 1.635, 6.132], [6.466, 3.393, 10.738], [6.475, 1.238, 7.714], [8.019, 3.007, 10.893], [3.366, 1.736, 6.486], [7.773, 1.135, 8.697], [0.888, 9.844, 7.786], [6.668, 7.068, 11.029], [8.456, 7.984, 7.364], [6.737, 3.186, 5.887], [6.155, 6.705, 12.502], [7.402, 0.064, 9.849], [1.851, 8.677, 5.603], [4.668, 3.464, 19.463], [4.607, 2.098, 23.199], [9.86, 4.166, 19.771], [7.972, 3.209, 19.42], [1.005, 8.192, 19.533], [2.856, 0.949, 23.624], [0.075, 6.072, 16.201], [8.343, 1.179, 19.137], [2.854, 10.015, 22.096], [6.36, 10.014, 22.094], [0.818, 0.014, 14.245], [4.607, 3.351, 21.618], [4.157, 7.563, 17.252], [6.359, 8.641, 23.564], [9.857, 8.64, 23.576], [8.118, 8.603, 21.613], [2.66, 9.842, 19.858], [2.855, 6.202, 23.625], [6.198, 9.897, 20.048], [4.607, 0.626, 21.809], [9.854, 4.76, 22.1], [8.107, 5.878, 21.805], [6.358, 0.949, 23.622], [8.236, 7.308, 10.905], [6.41, 7.584, 17.011], [4.606, 7.348, 23.196], [3.006, 5.952, 18.134], [1.099, 8.602, 21.613], [8.109, 3.353, 21.616], [10.143, 9.771, 19.557], [2.907, 7.259, 19.7], [6.08, 2.311, 18.474], [1.106, 0.629, 21.807], [2.854, 4.762, 22.103], [4.606, 5.876, 21.81], [1.285, 3.318, 19.484], [6.436, 4.375, 20.016], [6.358, 3.39, 23.571], [5.946, 2.173, 13.835], [8.109, 0.629, 21.804], [9.654, 8.776, 12.799], [7.903, 6.381, 17.195], [1.106, 3.351, 21.62], [2.853, 8.641, 23.564], [6.357, 6.2, 23.623], [8.109, 2.096, 23.198], [6.357, 4.762, 22.1], [2.641, 9.483, 13.914], [4.608, 8.601, 21.613], [10.107, 8.608, 15.912], [10.206, 6.768, 19.27], [6.512, 0.288, 18.378], [4.293, 8.241, 14.255], [3.098, 2.133, 19.141], [2.835, 5.633, 16.024], [8.108, 7.348, 23.196], [7.086, 9.464, 17.086], [9.852, 3.388, 23.574], [8.86, 9.223, 14.518], [0.747, 1.016, 15.949], [1.103, 7.349, 23.197], [2.898, 4.601, 19.977], [9.854, 6.197, 23.625], [9.857, 10.01, 22.098], [9.857, 0.945, 23.625], [1.104, 5.877, 21.809], [4.531, 8.565, 19.479], [4.572, 10.252, 18.162], [9.649, 0.491, 17.034], [9.539, 5.546, 17.816], [2.857, 3.391, 23.575], [1.106, 2.095, 23.202], [2.155, 0.315, 17.017], [4.579, 4.741, 17.967], [4.12, 2.292, 13.922], [8.131, 0.577, 14.234], [1.033, 2.883, 15.52], [5.864, 7.422, 14.002], [1.512, 7.708, 17.612], [6.005, 7.45, 18.946], [0.056, 1.043, 12.074], [1.593, 4.353, 17.77], [2.328, 3.94, 16.006], [8.378, 3.856, 17.631], [2.996, 0.482, 18.518], [3.54, 0.653, 13.936], [7.242, 8.172, 14.748], [3.711, 7.093, 15.557], [6.078, 4.044, 16.124], [9.809, 7.633, 11.489], [3.828, 3.18, 15.423]]}, "structure_after_r2SCAN": {"cell_angstrom": [10.5, 10.5, 29.0], "elements": "O Si Si O O Si Si O O Si O O Si O O O O O Si O O O O O O O O O Si O O Si O O O Si Si O O O Si O O O Si O O Si O O Si Si Si O Si O O O O Si O O Si Si Si O Si Si O O O O Hf Hf O Hf Hf O O O Hf Hf O O O O O O O O O O Hf O O O Hf Hf Hf O O O O O O Hf O Hf O O O O O O O O O Hf Hf Hf O O O Hf O O O Hf O O Hf Hf Hf O O Hf O O Hf O O Hf O Hf O O Al O O Al O O Sr O Al O Al O O Al Sr Al O", "tags": "1000101111101001001100001010101011101111000010000101110001101010001001101211121122121222121222211212211122211212112222212111111212112122221111221111111111111111111", "positions_angstrom": [[2.746, 1.845, 10.375], [2.773, 7.508, 6.256], [5.548, 6.995, 7.06], [3.584, 1.217, 8.001], [4.101, 4.232, 10.276], [3.217, 6.475, 8.766], [0.047, 4.862, 10.734], [3.386, 3.125, 12.559], [4.946, 0.433, 10.198], [6.18, 10.002, 10.673], [8.398, 2.418, 9.42], [2.497, 7.604, 7.856], [10.042, 0.024, 18.216], [8.548, 8.969, 6.098], [0.393, 4.509, 6.835], [10.366, 0.06, 10.096], [6.854, 7.806, 7.572], [10.115, 5.268, 9.198], [3.501, 0.684, 9.53], [5.931, 8.422, 10.456], [9.142, 8.653, 8.668], [6.147, 5.694, 6.298], [2.276, 0.732, 5.869], [8.913, 0.657, 7.635], [1.442, 3.997, 10.855], [10.33, 0.14, 5.491], [0.736, 1.157, 18.228], [8.212, 4.478, 7.542], [1.014, 7.001, 15.861], [4.796, 1.503, 5.719], [9.295, 3.94, 11.286], [2.027, 4.667, 6.788], [3.006, 7.018, 10.274], [2.228, 7.45, 14.87], [5.688, 6.061, 15.142], [0.05, 9.358, 9.089], [5.64, 4.355, 9.762], [2.785, 9.725, 9.711], [6.477, 10.301, 12.255], [2.326, 8.798, 12.123], [6.69, 4.342, 6.999], [7.545, 0.778, 5.375], [4.416, 7.71, 6.104], [2.776, 3.269, 6.379], [7.152, 1.014, 13.113], [5.593, 3.934, 8.141], [2.401, 5.958, 5.82], [9.656, 5.201, 7.65], [9.346, 6.672, 7.039], [8.147, 1.846, 12.076], [8.824, 0.057, 6.103], [2.936, 3.34, 11.038], [2.291, 8.447, 10.575], [0.691, 8.192, 10.137], [1.202, 10.078, 6.196], [2.55, 5.073, 8.276], [4.798, 6.534, 8.42], [0.171, 6.126, 11.697], [6.464, 5.742, 9.927], [6.364, 1.635, 6.132], [6.507, 3.392, 10.774], [6.475, 1.238, 7.714], [8.066, 2.976, 10.895], [3.366, 1.736, 6.486], [7.773, 1.135, 8.697], [0.888, 9.844, 7.786], [6.73, 7.032, 10.891], [8.456, 7.984, 7.364], [6.737, 3.186, 5.887], [6.12, 6.584, 12.302], [7.433, 0.038, 9.82], [1.851, 8.677, 5.603], [4.957, 2.951, 19.13], [4.899, 1.562, 22.864], [10.163, 3.591, 19.452], [8.247, 2.7, 19.092], [1.283, 7.661, 19.21], [3.148, 0.413, 23.288], [0.41, 5.489, 15.876], [8.668, 0.682, 18.797], [3.146, 9.479, 21.761], [6.651, 9.478, 21.759], [0.949, -0.274, 14.259], [4.898, 2.815, 21.282], [4.429, 7.127, 17.093], [6.651, 8.105, 23.229], [10.149, 8.104, 23.24], [8.409, 8.067, 21.278], [2.964, 9.34, 19.461], [3.146, 5.666, 23.29], [6.474, 9.426, 19.719], [4.899, 0.09, 21.473], [10.146, 4.224, 21.765], [8.398, 5.343, 21.47], [6.649, 0.413, 23.287], [8.287, 7.334, 10.902], [6.77, 7.12, 16.713], [4.898, 6.812, 22.861], [3.281, 5.457, 17.877], [1.39, 8.066, 21.278], [8.401, 2.817, 21.28], [10.472, 9.294, 19.176], [3.177, 6.743, 19.447], [6.377, 1.809, 18.176], [1.397, 0.094, 21.472], [3.145, 4.226, 21.768], [4.897, 5.34, 21.474], [1.581, 2.761, 19.144], [6.717, 3.865, 19.689], [6.65, 2.854, 23.235], [6.04, 2.025, 13.726], [8.4, 0.093, 21.469], [9.686, 8.776, 12.848], [8.199, 5.844, 16.832], [1.397, 2.815, 21.285], [3.144, 8.105, 23.229], [6.648, 5.665, 23.288], [8.4, 1.56, 22.863], [6.648, 4.226, 21.764], [2.824, 9.304, 13.932], [4.899, 8.065, 21.278], [10.269, 7.968, 15.714], [10.475, 6.234, 18.969], [6.805, -0.198, 18.06], [4.532, 8.119, 14.261], [3.367, 1.6, 18.773], [3.113, 5.277, 15.795], [8.4, 6.812, 22.86], [7.575, 8.991, 16.846], [10.144, 2.852, 23.239], [9.003, 9.097, 14.682], [1.042, 0.806, 15.861], [1.395, 6.813, 22.862], [3.157, 4.047, 19.653], [10.145, 5.661, 23.29], [10.148, 9.474, 21.763], [10.148, 0.409, 23.29], [1.396, 5.341, 21.474], [4.829, 8.043, 19.119], [4.913, 9.738, 17.766], [9.856, -0.108, 16.604], [9.846, 5.014, 17.484], [3.148, 2.855, 23.24], [1.397, 1.559, 22.867], [2.576, -0.163, 16.54], [4.881, 4.284, 17.704], [4.222, 2.104, 13.728], [8.194, 0.446, 14.216], [1.17, 2.613, 15.17], [6.037, 7.261, 13.833], [1.778, 7.175, 17.32], [6.386, 7.009, 18.651], [0.053, 0.803, 12.186], [1.816, 3.892, 17.493], [2.461, 3.651, 15.689], [8.686, 3.337, 17.316], [3.339, -0.047, 18.102], [3.652, 0.481, 13.628], [7.46, 7.882, 14.589], [3.935, 6.79, 15.37], [6.31, 3.662, 15.78], [9.842, 7.634, 11.538], [3.962, 2.817, 15.307]]}, "run_times": ["melt and quench of 2 cells with the learned potential PET-MAD, 64 runs (163 atoms): 3,071 to 5,896 s each on 4 vCPUs (AMD EPYC, Intel Xeon).", "r²SCAN relaxation, 128 runs (163 atoms): 116 to 960 s each on 16 vCPUs (AMD EPYC, Intel Xeon).", "HSE06 single point, 4 runs (163 atoms): 497 to 855 s each on 16 vCPUs (AMD EPYC, Intel Xeon)."]}